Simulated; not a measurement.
{"formula": "Cu2MoSe4", "space_group": "P-42m", "property": "self-trapping of a carrier as a small polaron", "of": {"carrier": "electron"}, "method": {"name": "r²SCAN+rVV10 supercell at one k-point, searched from several distortions in PBEsol, with the carrier's self-interaction avoided by taking its energy from an orbital of the distorted, neutral cell and its forces from a run with a twentieth of it", "program": "VASP 6.6.1, with our DFT code for the permittivities", "known_error": "In 34 cases in oxides and halides, of which only three were free holes, it agreed with measurement on whether a carrier traps itself."}, "notes": ["A starting distortion around a single atom was calculated for Mo and Cu, and for no other element.", "The remaining notes are on the crystal's structure and ground state.", "r²SCAN+rVV10 puts Cu's and Ag's filled d levels too high, so such a compound's gap is typically 0.6 to 1.1 eV too narrow, and can close."], "values": {"trapping_energy_eV": 0.0}, "structure": {"cell": {"a": 5.497, "c": 5.48}, "sites": [["Cu", "2e", 0.5, 0, 0], ["Mo", "1a", 0, 0, 0], ["Se", "4n", 0.2441, 0.2441, 0.2566]], "relaxed_in": "r²SCAN+rVV10", "starting_structure": "a calculated one from the Alexandria database"}, "ground_state": {"method": "r²SCAN+rVV10", "program": "our DFT code", "energy_above_hull_meV_per_atom": 45, "magnetic_order": "none"}, "notes_on_the_results": {"notes": ["The supercell has 56 atoms, and its images lie 11.0 Å apart. In that cell, at one mean-value k-point, away from Γ, VASP relaxed two starting distortions with PBEsol, in which none bound the electron, and then the likeliest of them with r²SCAN+rVV10. In r²SCAN+rVV10, at that k-point, the undistorted cell's lowest empty orbital is 55% on Mo, 27% on Se and 19% on Cu, counting only what lies within spheres about the atoms, which would miss much of it if it is s-like.", "No self-trapped electron was found. From the likeliest starting structure it spread too far to count as localised in both functionals, even when the forces that it exerts on the atoms were artificially increased. So the trapping energy is given as 0. A large polaron, wider than the cell, isn't ruled out.", "The remaining notes are on the crystal's structure and ground state.", "Another structure of this formula, one built by analogy with a form of Cu₂WSe₄, in space group I-42m, lies 8 meV per atom below the crystal."]}, "run_times": {"this_property": ["Our DFT code, r²SCAN single point, 2 runs (7 atoms): 7 s (54 k-points) and 14 s (250 k-points) on 4 vCPUs (AMD EPYC).", "Our DFT code, r²SCAN single point with band energies, 3 runs (7 atoms, 128 k-points): from 13 s (bands at 7 k-points) to 22 s (bands at 99 k-points) on 4 vCPUs (AMD EPYC), summing to 50 s.", "Our DFT code, r²SCAN DFPT Γ-point phonons, permittivity and Born charges with their ground state (7 atoms, 128 k-points, further k-points of its own for the field's response): 34 s on 16 vCPUs (AMD EPYC).", "pydefect, finite-size charge corrections: 3 s on 4 vCPUs (AMD EPYC)."]}}